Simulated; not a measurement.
{"formula": "CrZrTiO6", "space_group": "P4_2nm", "property": "magnetocrystalline anisotropy and orbital moments", "method": {"name": "r²SCAN with spin–orbit coupling, in the projected form, by second variation, without the spins' canting", "program": "dft", "known_error": "Our tests hardly cover such a crystal, and so don't give its error. r²SCAN has no unique form for spins that can tilt. On 60 random magnets with small cells, in the DFT code but with older PAW data and coarser k-meshes, the spin–orbit part in its multicollinear form, which we trust less, differed from the projected form's by a median of 21%, and had the other sign for 6."}, "notes": ["The anisotropy field is 2K/M, the magnetic hardness is √(K/μ₀M²), and the bound on the energy product is for a coercivity as large as that field.", "The anisotropy is for 0 K, and includes the dipolar energy. We haven't tested the orbital moments against measurements.", "An element's sites are numbered as they come in the structure.", "The remaining notes are on the crystal's structure and ground state.", "r²SCAN+U can choose the wrong magnetic order, or give one to a crystal that really has none."], "caution": "Some of these results are doubtful; see the notes after them.", "values": {"anisotropy_constant_MJ_per_m3": 0.13, "anisotropy_energy_meV_per_magnetic_atom": 0.08, "easy_axis": "c", "direction_is_clear_of_the_known_error": null, "anisotropy_field_T": 1.4, "magnetic_hardness_parameter": 1.71, "bound_on_the_energy_product_kJ_per_m3": 11, "spin_magnetisation_T": 0.24, "orbital_moments_μB": {"spins along c": {"Cr": -0.033}, "spins along a": {"Cr": -0.031}}}, "structure": {"cell": {"a": 4.625, "c": 9.162}, "sites": [["Cr", "2a", 0, 0, 0], ["Zr", "2a", 0, 0, 0.3304], ["Ti", "2a", 0, 0, 0.669], ["O", "4c", 0.1846, 0.1846, 0.8356], ["O", "4c", 0.202, 0.202, 0.1551], ["O", "4c", 0.2088, 0.2088, 0.5076]], "relaxed_in": "r²SCAN+U (U = 1 eV on Cr and 1.4 eV on Ti)", "starting_structure": "a calculated one from the Alexandria database"}, "ground_state": {"method": "r²SCAN+U", "program": "dft", "energy_above_hull_meV_per_atom": 103, "magnetic_order": "ferromagnetic"}, "notes_on_the_results": {"notes": ["These values may be far off, even in sign, since it is an insulator whose Cr has 2 of one spin's d orbitals, and none of the other's, over 80% full.", "Spin–orbit coupling is added to the collinear state by second variation. In r²SCAN the spin moments within atomic spheres are Cr 1.72, Ti 0.04, O3 −0.06 μB. This calculation leaves out the U, so its moments and gap differ from the ground state's. Without spin–orbit coupling, and on a rough k-mesh, the gap is about 0.3 eV.", "The easy axis comes out as c. Spins at right angles to it, along a, cost 0.080 meV per magnetic atom more, so K = 0.132 MJ/m³. In our tests on insulators semilocal functionals have missed by as much as this K, so which direction is easiest is in some doubt.", "In meV per magnetic atom, the energy along a less that along c is made of +0.078 from spin–orbit coupling in second variation and +0.002 from the dipolar fields between the atoms (without a sample's shape). Half the change in each element's spin–orbit energy is Cr +0.077, Zr −0.003, Ti −0.002, O +0.005. That splits what two elements cause together equally between them, and would add up to the first part if second order were exact.", "Orbital moments are means over a site's atoms, projected on orthogonalised (Löwdin) atomic orbitals, in second variation, and positive where parallel to the atom's spin.", "The dipolar part is summed over the spin density of the run without spin–orbit coupling. It leaves out each atom's field on itself, taking an atom to be all the points that lie nearest to it.", "In its projected form, r²SCAN sees the spin density only along the direction that is being tested, so a tilt of the spins away from that direction has no exchange field. Symmetry lets the spins cant when they lie along some of these directions. The projected form leaves out the energy of that canting, which can exceed the whole anisotropy, and reverse its sign. Second variation in the multicollinear form, which includes canting but can also give an ion a false anisotropy, above all one of spin ½, would make the whole energy along a less that along c +0.058 meV per magnetic atom, in place of +0.080.", "The finest k-mesh has 512 points, with a smearing of 0.05 eV. The directions are compared by their free energies at that smearing. The PAW data and the cutoff, of 594 eV, are the defaults of the DFT code.", "The remaining notes are on the crystal's structure and ground state.", "In our tests on oxides of tetravalent or pentavalent Cr, so narrow a gap in r²SCAN with a U was typically a quarter of HSE06's. So it may be several times too narrow, though the only one that we could set against measurement was too wide."]}, "run_times": {"this_property": ["r²SCAN single point (18 atoms, 64 k-points, spin-polarised): 26 s on 4 vCPUs (Intel Xeon).", "NumPy and SciPy, dipolar sum over the spin density: 15 s on 4 vCPUs (Intel Xeon).", "r²SCAN single point with force-theorem magnetic anisotropy, continued from the converged state, 3 runs (18 atoms, 64 k-points, spin-polarised): from 60 s to 3.6 min (512-point k-mesh for the non-self-consistent bands) on 4 vCPUs (Intel Xeon), summing to 7.4 min.", "Together these used 32 vCPU-minutes."]}}